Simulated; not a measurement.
{"formula": "In2SbAs", "space_group": "P-4m2", "property": "relaxed structure and formation energy", "method": {"name": "r²SCAN+rVV10", "program": "dft", "known_error": "On compounds with a large volume per atom in our tests, it missed measured formation enthalpies by 0.06 eV per atom and volumes by 1.7% on average. Its competing phases and elements may have used one too. Put on one zero, their energies agreed within 0.13 meV per atom in nine of ten, but about one magnetic run in fifty ended in another state."}, "notes": ["A learned potential took the relaxation's first steps, and DFT finished it. No distortion of lower symmetry was looked for, except any that an order of spins or orbitals brings, so the crystal may be unstable against one.", "The values with spin–orbit coupling rest on a further run, with no atom moved. All the others leave it out.", "The hull is built from a list of measured and predicted phases of these elements, in the same method. Most of those were relaxed by a learned potential and then loosely by DFT, which in a few left the potential's cell as it was.", "The formation energy is relative to fcc In, rhombohedral Sb and grey As."], "caution": "Some of these results are doubtful; see the notes after them.", "values": {"formation_energy_eV_per_atom": -0.258, "energy_above_hull_meV_per_atom": 23, "cohesive_energy_eV_per_atom": 3.05, "band_gap_eV": 0.0, "states_at_fermi_level_per_eV_per_atom": 0.002, "unenhanced_sommerfeld_coefficient_mJ_per_K2_per_mol_of_atoms": 0.004, "density_g_per_cm3": 5.65, "volume_Å3_per_atom": 31.32, "magnetic_order": "none", "formation_energy_with_spin_orbit_eV_per_atom": -0.26, "band_gap_with_spin_orbit_eV": 0.0, "states_at_fermi_level_with_spin_orbit_per_eV_per_atom": 0.0, "dimensions_of_bonding": 3, "is_polar": false, "nearest_neighbours_Å": {"In–As": 2.67, "In–Sb": 2.79}, "neighbours": {"In": "2 As at 2.67 Å and 2 Sb at 2.79 Å", "Sb": "4 In at 2.79 Å [tetrahedron]", "As": "4 In at 2.67 Å [AsIn₄ tetrahedron]"}, "lowest_mixture_of_other_formulas": [{"formula": "InAs", "space_group": "F-43m", "share_of_atoms": 0.5, "formation_energy_eV_per_atom": -0.36, "structure_is_from": "the Materials Project"}, {"formula": "InSb", "space_group": "F-43m", "share_of_atoms": 0.5, "formation_energy_eV_per_atom": -0.201, "structure_is_from": "the Materials Project"}], "energy_above_that_mixture_meV_per_atom": 23}, "measured": ["Measured on InAs0.50Sb0.50 (alloy, zinc blende, F-43m): band gap 0.11 eV (film, 5 K, magneto-infrared transmission)."], "structure": {"cell": {"a": 4.456, "c": 6.309}, "sites": [["In", "2g", 0, 0.5, 0.2669], ["Sb", "1a", 0, 0, 0], ["As", "1c", 0.5, 0.5, 0.5]], "relaxed_in": "r²SCAN+rVV10", "before_relaxation": {"source": "an ordered model of a disordered alloy, made by putting other elements into a structure from the Materials Project or the Crystallography Open Database and relaxing it with the learned potential PET-OMat", "space_group": "P-4m2", "cell": {"a": 4.54, "c": 6.416}, "sites": [["In", "2g", 0, 0.5, 0.267], ["Sb", "1a", 0, 0, 0], ["As", "1c", 0.5, 0.5, 0.5]]}}, "notes_on_the_results": {"notes": ["The states at the Fermi level are averaged over about 0.1 eV. The mesh of k-points doesn't resolve so few, so they and the Sommerfeld coefficient are only rough.", "Another structure of this formula, one from Alexandria in space group I-42d, lies 13 meV per atom below the crystal. That structure has a formation energy of −0.271 eV per atom and 31.2 Å³ per atom, and is listed with 8 atoms in its primitive cell. On its own mesh of k-points, that structure's gap is 0.1 eV in r²SCAN+rVV10 (a full calculation, which looks between those k-points, may find it up to 1 eV narrower, or closed).", "No moments survive from a start with parallel spins.", "Any gap is under 0.05 eV, as the valence and conduction bands touch or nearly do. They are at most 0.01 eV apart.", "With spin–orbit coupling it has no gap, as the valence and conduction bands touch. Without it there is none, as they touch.", "Its bands, in r²SCAN+rVV10, touch or overlap only slightly, and that functional can close a real gap."]}, "run_times": {"relaxation_and_ground_state": ["The learned potential PET-MAD, first guess at the structure, which DFT may not use (4 atoms): 10 s on 4 vCPUs (Intel Xeon).", "r²SCAN+rVV10 single point, 3 runs (4 atoms): from 6 s (72 k-points, spin-polarised) to 12 s (256 k-points, spin-polarised, light settings) on 4 vCPUs (AMD EPYC), summing to 25 s.", "r²SCAN+rVV10 relaxation (4 atoms, 294 k-points, 5 steps): 11 s on 4 vCPUs (AMD EPYC).", "r²SCAN+rVV10 relaxation (4 atoms, 1,694 k-points, 4 steps): 9 s on 16 vCPUs (AMD EPYC).", "r²SCAN+rVV10 single point with band energies, 2 runs (4 atoms, 392 k-points): 9 s (bands at 3 k-points) and 13 s (bands at 186 k-points) on 4 vCPUs (AMD EPYC).", "r²SCAN+rVV10 single point with band energies (4 atoms, 392 k-points, bands at 531 k-points): 9 s on 16 vCPUs (AMD EPYC).", "r²SCAN+rVV10 single point with density of states (4 atoms, 1,521 k-points): 27 s on 4 vCPUs (AMD EPYC).", "r²SCAN+rVV10+SOC single point with density of states (4 atoms, 1,521 k-points): 36 s on 16 vCPUs (AMD EPYC).", "r²SCAN+rVV10+SOC single point with band energies, 2 runs (4 atoms, 1,521 k-points): 15 s (bands at 10 k-points) and 18 s (with a search for the band edges over many further k-points) on 16 vCPUs (AMD EPYC).", "Together these used 30 vCPU-minutes."]}}